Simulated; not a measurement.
{"material": "amorphous Al₇₈Si₁₆B₆ oxynitride with 35% N", "family": "silicate glasses and oxynitrides", "design": {"base": "Al", "second": "Si", "second_percent": 16, "third": "B", "third_percent": 6, "fourth": null, "fourth_percent": 0, "nitrogen": 35}, "nominal_atomic_percent": {"Al": 33.27, "B": 2.56, "N": 20.07, "O": 37.28, "Si": 6.82}, "method": "One cell of this glass, which learned potentials quenched from the melt and DFT then relaxed. One cell's values scatter about the glass's. Springs kept the hot anions from pairing. So fast a quench leaves more disorder than a real glass has, and the composition may really crystallise or unmix. VASP then calculated the cells in r²SCAN+rVV10 at one k-point, without spin. A cell counts as relaxed if no force is over 0.15 eV/Å. A learned potential proposes how the ions follow a strain or a field, and directions in which it slides are pinned. That can leave one cell's modulus a fifth too high. The moduli are Voigt's averages, an upper bound. Neighbours are counted within 1.32 times the cation's usual distance to its three nearest anions, and their means are over the cations. The mean bond length averages each kind of bond's median. The formation energy is from the elements' crystals and molecules, whose runs had their own cutoff and k-meshes, with no correction. The electrons' responses are plain r²SCAN's. The spectrum is of independent electrons on a finer mesh, with the empty bands raised by HSE06's shift. Tauc's line is fitted where α is 30,000 to 200,000 per cm, and no gap is given where it ends well below the cells' lowest transitions. The index is at 633 nm, from ε∞ in a finite field, with that spectrum's dispersion.", "check_against_measurements": {"summary": "Against measurements on dense films and bulk glasses of oxides and oxynitrides, this method's mean error, and its root-mean-square error in a change, were: density 1% low and 5% (45 cases); Young's modulus 18% low and 21% (29 cases); index 1% high and 3% (34 cases); dielectric constant κ 3% low and 37% (76 cases); Tauc gap 13% low and 23% (31 cases, and 1 with no value). Over amorphous materials of all sorts, they were 1% high and 2% for 50 bond lengths, and 1% high and 13% for 53 coordination numbers. No formation energy or thermal conductivity was compared.", "properties": {"density": {"bar": "met", "least_change_taken_as_resolved": "12%"}, "Young's modulus": {"bar": "missed, with an error in a change of 21% (23% among films), against a bar of 11% and 64% for predicting no change", "least_change_taken_as_resolved": "26%"}, "refractive index": {"bar": "missed, with an error in a change of 4.1% among films, against a bar of 3.5% and 19% for predicting no change", "least_change_taken_as_resolved": "7%"}, "dielectric constant κ": {"bar": "missed, with an error in a change of 37% (45% among films), against a bar of 15% and 90% for predicting no change", "least_change_taken_as_resolved": "45%"}, "Tauc gap": {"bar": "missed, with an error in a change of 23%, against a bar of 9% and 39% for predicting no change", "least_change_taken_as_resolved": "26%"}, "mean bond length": {"bar": "missed, with an error in a change of 2.7% among films, against a bar of 2% and 22% for predicting no change", "least_change_taken_as_resolved": "4%"}, "mean coordination number": {"bar": "missed, with an error in a change of 13% (15% among films), against a bar of 10% and 69% for predicting no change", "least_change_taken_as_resolved": "17%"}}}, "atoms_in_the_cell": {"Al": 34, "B": 2, "N": 20, "O": 38, "Si": 7}, "density_g_per_cm3": 3.143, "youngs_modulus_gpa": 185.201, "mean_coordination": 4.419, "mean_bond_length_angstrom": 1.82, "formation_energy_ev_per_atom": -2.432, "static_dielectric_constant": 9.805, "refractive_index": 1.821, "tauc_gap_ev": 4.979, "bulk_modulus_gpa": 130.206, "shear_modulus_gpa": 73.321, "electronic_dielectric_constant": 3.247, "hse06_gap_between_levels_at_gamma_ev": 4.397, "failures": [], "structure_from_the_learned_potential": {"cubic_cell_side_angstrom": 10.23, "positions_angstrom": {"Al": [[1.672, 10.149, 0.199], [4.14, 8.528, 4.436], [0.46, 5.188, 2.32], [9.128, 3.819, 6.953], [6.115, 6.736, 4.696], [0.081, 7.475, 6.924], [3.365, 1.782, 9.83], [2.55, 6.161, 7.857], [3.113, 3.958, 3.084], [3.801, 3.787, 6.058], [6.908, 10.192, 7.761], [6.509, 2.736, 7.501], [0.385, 0.52, 3.446], [7.224, 9.939, 1.548], [3.127, 6.611, 2.938], [7.063, 1.023, 4.441], [2.649, 4.621, 0.216], [3.874, 9.16, 1.576], [5.227, 2.207, 2.237], [6.013, 3.595, 4.524], [1.406, 3.258, 8.062], [1.19, 5.093, 5.291], [7.746, 5.196, 1.878], [0.65, 2.181, 1.252], [9.198, 0.675, 6.548], [9.273, 3.179, 3.95], [10.027, 5.699, 9.604], [5.154, 9.546, 9.729], [9.254, 8.799, 9.374], [1.101, 8.613, 4.709], [3.719, 1.067, 4.147], [8.524, 9.089, 4.635], [6.083, 7.379, 1.907], [8.584, 5.857, 4.761]], "B": [[8.05, 6.412, 7.764], [5.244, 4.868, 1.609]], "N": [[0.105, 6.742, 1.212], [2.243, 4.585, 6.787], [5.288, 8.997, 7.963], [5.528, 1.253, 7.505], [5.681, 8.889, 1.093], [3.823, 4.923, 1.63], [4.978, 7.205, 3.356], [3.484, 10.135, 0.004], [2.735, 7.738, 1.474], [4.848, 2.318, 0.42], [7.19, 3.024, 9.225], [1.839, 5.21, 3.557], [8.684, 9.072, 0.826], [9.08, 4.851, 3.144], [5.442, 1.793, 4.043], [9.234, 7.041, 8.417], [1.734, 0.186, 4.759], [1.727, 6.012, 9.553], [9.973, 3.968, 8.592], [9.961, 8.708, 3.394]], "O": [[4.251, 4.315, 4.422], [5.559, 3.752, 6.429], [6.107, 5.805, 1.056], [3.297, 2.254, 2.747], [0.885, 8.702, 9.753], [6.877, 5.197, 4.559], [7.752, 7.471, 4.954], [5.048, 7.292, 5.954], [2.882, 3.436, 9.108], [4.223, 6.41, 8.287], [2.57, 7.699, 4.36], [2.872, 0.359, 7.434], [8.227, 2.307, 6.921], [4.392, 9.899, 5.514], [7.852, 7.038, 2.263], [8.216, 5.347, 6.877], [8.647, 4.85, 0.323], [1.777, 7.499, 7.086], [10.047, 3.862, 5.449], [9.285, 0.776, 4.717], [6.062, 3.957, 2.313], [1.22, 3.966, 1.159], [9.96, 8.974, 6.048], [1.53, 1.618, 9.88], [6.901, 1.491, 1.541], [6.64, 0.354, 9.609], [3.912, 9.812, 3.156], [9.304, 2.26, 0.501], [10.209, 6.42, 5.462], [7.359, 9.817, 3.369], [0.747, 1.735, 7.023], [0.211, 2.295, 3.021], [8.72, 10.0, 8.145], [7.659, 2.737, 4.383], [7.452, 10.153, 5.975], [6.815, 6.903, 7.99], [3.065, 2.184, 5.643], [1.039, 0.424, 1.753]], "Si": [[6.394, 1.905, 10.215], [8.762, 3.37, 9.744], [1.994, 1.037, 6.187], [1.53, 7.357, 0.414], [5.297, 7.327, 7.56], [9.292, 7.974, 1.969], [4.464, 0.065, 7.077]]}}, "structure_relaxed_by_dft": {"cubic_cell_side_angstrom": 10.225, "positions_angstrom": {"Al": [[1.652, 10.185, 0.116], [4.14, 8.533, 4.428], [0.455, 5.186, 2.329], [9.146, 3.782, 6.95], [6.116, 6.754, 4.694], [0.109, 7.466, 6.913], [3.409, 1.806, 9.845], [2.56, 6.117, 7.859], [3.114, 3.96, 3.109], [3.783, 3.78, 6.078], [6.918, 10.195, 7.749], [6.497, 2.741, 7.507], [0.373, 0.523, 3.4], [7.227, 9.942, 1.54], [3.13, 6.61, 2.941], [7.061, 1.027, 4.438], [2.658, 4.64, 0.238], [3.857, 9.174, 1.56], [5.253, 2.211, 2.266], [6.002, 3.602, 4.537], [1.385, 3.097, 8.21], [1.192, 5.062, 5.312], [7.731, 5.197, 1.897], [0.627, 2.211, 1.239], [9.211, 0.676, 6.543], [9.258, 3.173, 3.958], [10.033, 5.689, 9.613], [5.153, 9.59, 9.716], [9.244, 8.78, 9.355], [1.105, 8.628, 4.678], [3.7, 1.066, 4.136], [8.528, 9.096, 4.63], [6.075, 7.391, 1.889], [8.57, 5.847, 4.777]], "B": [[8.056, 6.389, 7.753], [5.232, 4.868, 1.616]], "N": [[0.105, 6.741, 1.207], [2.229, 4.547, 6.816], [5.284, 8.99, 7.967], [5.503, 1.251, 7.538], [5.669, 8.91, 1.08], [3.813, 4.943, 1.657], [4.977, 7.215, 3.348], [3.467, 10.167, 10.215], [2.736, 7.741, 1.474], [4.878, 2.317, 0.456], [7.173, 3.051, 9.226], [1.832, 5.209, 3.566], [8.677, 9.066, 0.812], [9.074, 4.858, 3.161], [5.43, 1.792, 4.063], [9.239, 7.023, 8.404], [1.742, 0.206, 4.706], [1.729, 6.009, 9.56], [9.971, 3.949, 8.604], [9.967, 8.726, 3.367]], "O": [[4.243, 4.311, 4.441], [5.545, 3.746, 6.44], [6.102, 5.803, 1.059], [3.296, 2.266, 2.745], [0.88, 8.703, 9.737], [6.86, 5.206, 4.571], [7.762, 7.476, 4.958], [5.046, 7.302, 5.949], [2.928, 3.449, 9.148], [4.234, 6.386, 8.286], [2.565, 7.708, 4.354], [2.85, 0.343, 7.4], [8.219, 2.282, 6.943], [4.395, 9.893, 5.508], [7.845, 7.044, 2.255], [8.226, 5.31, 6.871], [8.646, 4.852, 0.339], [1.802, 7.47, 7.098], [10.06, 3.815, 5.448], [9.278, 0.772, 4.704], [6.059, 3.965, 2.341], [1.209, 3.97, 1.149], [9.984, 8.962, 6.023], [1.504, 1.668, 9.75], [6.934, 1.501, 1.558], [6.669, 0.367, 9.609], [3.907, 9.816, 3.143], [9.29, 2.249, 0.474], [10.199, 6.385, 5.479], [7.36, 9.817, 3.361], [0.701, 1.661, 7.012], [0.175, 2.294, 2.993], [8.723, 9.976, 8.126], [7.647, 2.744, 4.402], [7.448, 10.149, 5.966], [6.818, 6.882, 7.97], [3.049, 2.181, 5.636], [1.045, 0.472, 1.683]], "Si": [[6.421, 1.917, 0.004], [8.744, 3.381, 9.737], [1.975, 1.025, 6.154], [1.535, 7.361, 0.411], [5.299, 7.319, 7.56], [9.285, 7.975, 1.957], [4.454, 0.059, 7.075]]}}, "run_times": ["melt and quench on the learned potential PET-MAD-S 1.6 (with VASP's single points, to correct its pressure), 6 runs (101 to 103 atoms): 2,644 to 10,735 s each on 4 vCPUs (AMD EPYC, Intel Xeon).", "r²SCAN+rVV10 relaxation in VASP, 6 runs (101 to 103 atoms): 169 to 399 s each on 16 vCPUs (AMD EPYC, Intel Xeon).", "r²SCAN response to a field in VASP, 4 runs (101 to 103 atoms): 342 to 1,022 s each on 16 vCPUs (AMD EPYC, Intel Xeon).", "r²SCAN+rVV10 force constants in VASP, 4 runs (101 to 103 atoms): 384 to 441 s each on 16 vCPUs (AMD EPYC, Intel Xeon).", "r²SCAN+rVV10 elastic constants in VASP, 6 runs (101 to 103 atoms): 538 to 1,034 s each on 16 vCPUs (AMD EPYC, Intel Xeon).", "HSE06 levels in VASP, 4 runs (101 to 103 atoms): 72 to 126 s each on 16 vCPUs (AMD EPYC, Intel Xeon).", "r²SCAN optical spectrum in VASP, 4 runs (101 to 103 atoms): 273 to 388 s each on 16 vCPUs (AMD EPYC, Intel Xeon)."]}